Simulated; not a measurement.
{"formula": "RhAuBi6", "space_group": "R-3", "property": "plasma frequency and Fermi velocity", "method": {"name": "r²SCAN+rVV10", "program": "The DFT code and BoltzTraP2 26.3.1", "known_error": "In our tests on 28 metals, its plasma frequencies missed the measured ones by 13% in the median and were mostly too high, most of all in the magnets Fe and FeSn, at 1.7 and 2.6 times the measured."}, "notes": ["BoltzTraP2 interpolated the bands from 3290 irreducible k-points. The sums over the Fermi surface are at 300 K, without spin–orbit coupling. The plasma frequency is Drude's, unscreened. All electrons are taken to have one mean free path λ, which isn't calculated. Correlations that make electrons heavier are left out."], "values": {"plasma_frequency_eV": 4.35, "rms_fermi_velocity_1e5_m_per_s": 6.48, "resistivity_times_mean_free_path_1e-16_ohm_m2": 18.0, "lowest_plasma_frequency_eV": 3.61, "highest_plasma_frequency_eV": 4.68, "resistivity_times_mean_free_path_along_best_axis_1e-16_ohm_m2": 15.6, "resistivity_times_mean_free_path_along_worst_axis_1e-16_ohm_m2": 25.8}, "structure": {"cell": {"a": 6.779, "c": 16.875}, "sites": [["Rh", "3a", 0, 0, 0], ["Au", "3b", 0, 0, 0.5], ["Bi", "18f", 0.0333, 0.3073, 0.7549]], "relaxed_in": "r²SCAN+rVV10", "starting_structure": "a calculated one from the Alexandria database"}, "ground_state": {"method": "r²SCAN+rVV10", "program": "dft", "energy_above_hull_meV_per_atom": 81, "magnetic_order": "none"}, "notes_on_the_results": {"notes": ["The plasma frequency is 4.68 eV in the ab plane and 3.61 along c, with a root mean square of 4.35. On their own k-mesh, these sums have 0.48 states per eV and atom at the Fermi level.", "The resistivity times λ is 15.6 × 10⁻¹⁶ Ω m² in the ab plane and 25.8 along c, with a harmonic mean of 18.0."]}, "run_times": {"this_property": ["r²SCAN+rVV10 single point with band energies, 10 runs (8 atoms, 6×6×6 k-mesh): from 11 s (bands at 60 k-points) to 97 s (bands at 1,645 k-points) on 16 vCPUs, summing to 4.5 min.", "BoltzTraP2, band interpolation and Boltzmann transport, 4 runs (8 atoms, 4 bands): from 5 s (60 irreducible k-points) to 10 s (464 irreducible k-points) on 4 vCPUs (AMD EPYC), summing to 31 s.", "BoltzTraP2, band interpolation and Boltzmann transport (8 atoms, 4 bands, 3,290 irreducible k-points): 25 s on 32 vCPUs (AMD EPYC).", "Together these used 87 vCPU-minutes."]}}